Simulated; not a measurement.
{"series": "Exchange of Me in TiMe4 with a co-reactant, in the gas", "what_changes": "the co-reactant", "about": "These values are gathered from the members' own records, and the series may have further members that aren't given here. A pair of members is compared in the methods that have both. The methods disagree on it if two put it in opposite orders, each by more than any stated margin, and it's otherwise too close to tell if one is within that margin. Signs are counted likewise. A percentage is null where the mean size is within the margin. Agreement between methods doesn't show that they're right.", "quantities": [{"quantity": "the reaction's enthalpy at 298 K, in kJ/mol", "methods_and_checks": ["Single points, in Gaussian bases, on PBE0-D3(BJ) structures, with shared vibrational and spin–orbit terms. CCSD(T) is in a triple-zeta basis, with MP2's correction to quadruple zeta. A member may never have been made. The check that follows covers only the members that are marked as within it. On 30 measured exchange enthalpies (nearly all the mean, per ligand, of replacing all of a centre's halides, methyls or hydrides with HF or water), ωB97M-V is off by a mean of 5 kJ/mol (11%), and passes the marks that were set beforehand."], "members": [{"member": "HF, which leaves F on the centre and gives H–Me", "ωB97M-V": -230.6, "PBE0-D3(BJ)": -225.6, "r²SCAN-D4": -237.4, "ωB97M(2)": -234.9, "CCSD(T)": -226.9}, {"member": "NH3, which leaves NH2 on the centre and gives H–Me", "ωB97M-V": -109.9, "PBE0-D3(BJ)": -108.2, "r²SCAN-D4": -112.3, "ωB97M(2)": -115.6, "CCSD(T)": -115.7}, {"member": "H2O, which leaves OH on the centre and gives H–Me", "ωB97M-V": -178.0, "PBE0-D3(BJ)": -173.3, "r²SCAN-D4": -181.2, "ωB97M(2)": -184.3, "CCSD(T)": -181.2}, {"member": "H2S, which leaves SH on the centre and gives H–Me", "ωB97M-V": -130.2, "PBE0-D3(BJ)": -135.8, "r²SCAN-D4": -139.7, "ωB97M(2)": -140.2, "CCSD(T)": -136.8}], "agreement": {"margin": 4.0, "all methods": {"on_each_member's_sign": {"agree": 4, "disagree": 0}, "on_each_pair's_order": {"agree": 6, "disagree": 0}}, "PBE0-D3(BJ) against ωB97M-V": {"on_each_member's_sign": {"agree": 4, "disagree": 0}, "on_each_pair's_order": {"agree": 6, "disagree": 0}, "mean_difference": 1.45, "mean_absolute_difference_as_percent_of_the_mean_size": 2.6, "mean_absolute_difference_in_changes_between_members_as_percent_of_their_mean_size": 8.5}, "r²SCAN-D4 against ωB97M-V": {"on_each_member's_sign": {"agree": 4, "disagree": 0}, "on_each_pair's_order": {"agree": 6, "disagree": 0}, "mean_difference": -5.47, "mean_absolute_difference_as_percent_of_the_mean_size": 3.4, "mean_absolute_difference_in_changes_between_members_as_percent_of_their_mean_size": 6.1}, "ωB97M(2) against ωB97M-V": {"on_each_member's_sign": {"agree": 4, "disagree": 0}, "on_each_pair's_order": {"agree": 6, "disagree": 0}, "mean_difference": -6.58, "mean_absolute_difference_as_percent_of_the_mean_size": 4.1, "mean_absolute_difference_in_changes_between_members_as_percent_of_their_mean_size": 4.3}, "CCSD(T) against ωB97M-V": {"on_each_member's_sign": {"agree": 4, "disagree": 0}, "on_each_pair's_order": {"agree": 6, "disagree": 0}, "mean_difference": -2.98, "mean_absolute_difference_as_percent_of_the_mean_size": 3.0, "mean_absolute_difference_in_changes_between_members_as_percent_of_their_mean_size": 8.2}}}, {"quantity": "the saddle point's enthalpy over the separate reactants at 298 K, in kJ/mol", "methods_and_checks": ["Single points, in Gaussian bases, on PBE0-D3(BJ) structures, with shared vibrational and spin–orbit terms. CCSD(T) is in a triple-zeta basis, with MP2's correction to quadruple zeta. A member may never have been made. The check that follows covers only the members that are marked as within it. A check on 9 measured activation energies (of β-hydride elimination from alkyls of B, Al and Ga, and of the decay of SiH4, Si2H6 and GeH4) missed its marks, as only 5 gave a saddle in PBE0. With ωB97M-V added for such saddles, 9 of the same cases give one, and ωB97M-V is off by a mean of 10 kJ/mol (6.3%), and most on Si2H6, whose saddle lies under its products. Its changes between like molecules are 83% off, and too few are clear for a verdict. Any complex of the two reactants isn't calculated here. Where a Lewis acid meets a base such as NH3 or H2O, the barrier from their complex can be higher by 100 kJ/mol or more."], "members": [{"member": "HF, which leaves F on the centre and gives H–Me", "note": "The saddle lies below the separate reactants, which first bind to each other.", "ωB97M-V": -8.6, "PBE0-D3(BJ)": -10.8, "r²SCAN-D4": -18.4, "ωB97M(2)": -8.8, "CCSD(T)": -7.1}, {"member": "NH3, which leaves NH2 on the centre and gives H–Me", "ωB97M-V": 57.2, "PBE0-D3(BJ)": 45.0, "r²SCAN-D4": 43.2, "ωB97M(2)": 52.4, "CCSD(T)": 48.3}, {"member": "H2O, which leaves OH on the centre and gives H–Me", "ωB97M-V": 12.8, "PBE0-D3(BJ)": 5.0, "r²SCAN-D4": -1.9, "ωB97M(2)": 8.6, "CCSD(T)": 7.6}, {"member": "H2S, which leaves SH on the centre and gives H–Me", "ωB97M-V": 44.6, "PBE0-D3(BJ)": 25.8, "r²SCAN-D4": 25.4, "ωB97M(2)": 39.0, "CCSD(T)": 36.3}], "agreement": {"margin": 4.0, "all methods": {"on_each_member's_sign": {"agree": 3, "disagree": 0, "too_close_to_tell": 1}, "on_each_pair's_order": {"agree": 6, "disagree": 0}}, "PBE0-D3(BJ) against ωB97M-V": {"on_each_member's_sign": {"agree": 4, "disagree": 0}, "on_each_pair's_order": {"agree": 6, "disagree": 0}, "mean_difference": -10.3, "mean_absolute_difference_as_percent_of_the_mean_size": 33.3, "mean_absolute_difference_in_changes_between_members_as_percent_of_their_mean_size": 23.6}, "r²SCAN-D4 against ωB97M-V": {"on_each_member's_sign": {"agree": 3, "disagree": 0, "too_close_to_tell": 1}, "on_each_pair's_order": {"agree": 6, "disagree": 0}, "mean_difference": -14.4, "mean_absolute_difference_as_percent_of_the_mean_size": 46.8, "mean_absolute_difference_in_changes_between_members_as_percent_of_their_mean_size": 12.6}, "ωB97M(2) against ωB97M-V": {"on_each_member's_sign": {"agree": 4, "disagree": 0}, "on_each_pair's_order": {"agree": 6, "disagree": 0}, "mean_difference": -3.7, "mean_absolute_difference_as_percent_of_the_mean_size": 12.0, "mean_absolute_difference_in_changes_between_members_as_percent_of_their_mean_size": 7.3}, "CCSD(T) against ωB97M-V": {"on_each_member's_sign": {"agree": 4, "disagree": 0}, "on_each_pair's_order": {"agree": 6, "disagree": 0}, "mean_difference": -5.23, "mean_absolute_difference_as_percent_of_the_mean_size": 19.4, "mean_absolute_difference_in_changes_between_members_as_percent_of_their_mean_size": 15.0}}}]}